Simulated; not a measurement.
{"formula": "C4H14CdCl4N2", "space_group": "P2_1/c", "property": "effective masses", "method": {"name": "r²SCAN+rVV10 without spin–orbit coupling or phonons, as the bare bands' conductivity masses, averaged over each edge's carriers at 300 K", "program": "The DFT code and BoltzTraP2 26.3.1", "known_error": "We have no test on bands as narrow as its holes', whose masses depend strongly on the functional, and whose real carriers often hop as small polarons, while in our tests the electrons' masses of 12 semiconductors were 8% off HSE06's."}, "notes": ["The layers lie in the bc plane.", "A carrier's mass is the harmonic mean over directions.", "The distance to the next band is the least at one k-point, among the states within 0.1 eV of the edge.", "Coordinates of k are in the reciprocal axes of the conventional cell.", "The remaining notes are on the crystal's structure and ground state.", "The gap in r²SCAN+rVV10 is typically 20 to 30% too narrow, by our tests."], "structure": {"cell": {"a": 9.315, "b": 7.538, "c": 7.639, "beta": 102.44}, "sites": [["N", "4e", 0.2275, 0.0337, 0.567], ["H", "4e", 0.1587, 0.4626, 0.1552], ["H", "4e", 0.1696, -0.0228, 0.4502], ["H", "4e", 0.2512, 0.165, 0.5439], ["H", "4e", 0.3197, 0.7051, 0.168], ["H", "4e", 0.4135, 0.5145, 0.2701], ["H", "4e", 0.4041, 0.6405, 0.8864], ["H", "4e", 0.4532, 0.1864, 0.4281], ["Cd", "2a", 0, 0, 0], ["C", "4e", 0.3608, 0.5746, 0.1426], ["C", "4e", 0.4637, 0.5877, 0.0149], ["Cl", "4e", 0.0361, 0.7384, 0.7678], ["Cl", "4e", 0.2735, 0.0519, 0.0604]], "relaxed_in": "r²SCAN+rVV10", "starting_structure": "a measured one from the Crystallography Open Database"}, "values": {"electron_mass_mₑ": 0.82, "electron_masses_by_direction_mₑ": {"at 6° from c": 0.6, "along b": 0.64, "at 6° from the normal to the bc plane": 2.4}, "electron_mass_within_layers_mₑ": 0.62, "electron_density_of_states_mass_mₑ": 0.92, "effective_density_of_conduction_states_at_300_K_per_cm3": 2.2e+19, "conduction_bottom_at": "Γ", "distance_to_the_next_conduction_band_eV": 1.92, "hole_mass_mₑ": 3.8, "hole_masses_by_direction_mₑ": {"at 6° from c": 2.9, "along b": 2.9, "at 6° from the normal to the bc plane": 9.9}, "hole_mass_within_layers_mₑ": 2.9, "hole_density_of_states_mass_mₑ": 5.0, "effective_density_of_valence_states_at_300_K_per_cm3": 2.8e+20, "valence_top_at": "zone-boundary point k = (0.5, 0, 0)", "distance_to_the_next_valence_band_eV": 0.0}, "ground_state": {"method": "r²SCAN+rVV10", "program": "dft", "energy_above_hull_meV_per_atom": 48, "magnetic_order": "none"}, "run_times": {"this_property": ["r²SCAN+rVV10 single point with band energies, 5 runs (50 atoms, 3×3×3 k-mesh): from 14 s (bands at 40 k-points) to 55 s (bands at 320 k-points) on 16 vCPUs (AMD EPYC), summing to 2.9 min.", "BoltzTraP2, band interpolation and Boltzmann transport (50 atoms, 9 bands, 534 irreducible k-points): 5 s on 4 vCPUs (Intel Xeon).", "Together these used 46 vCPU-minutes."]}}